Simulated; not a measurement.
{"formula": "Na3LiNiTeO6", "space_group": "C2", "property": "band gap", "method": {"name": "HSE06, without phonons or spin–orbit coupling, but for the values that name the coupling", "program": "dft", "known_error": "In our tests on 44 magnetic insulators of 3d metals, HSE06 missed the measured gap, mostly an edge of absorption, by 0.7 eV on average, and was usually too wide."}, "notes": ["Whether the gap is direct is judged in the zone of the magnetic cell, which is twice as large as the crystal's primitive cell and folds its bands.", "Excitations within a partly filled d shell can absorb light far below this gap.", "That is with the moments along c, and is only an estimate, since a magnet's band edges may be other states in the two methods.", "The remaining notes are on the crystal's structure and ground state.", "r²SCAN+U can choose the wrong magnetic order, or give one to a crystal that really has none."], "structure": {"cell": {"a": 5.405, "b": 9.332, "c": 5.479, "beta": 107.86}, "sites": [["Na", "2a", 0, 0, 0], ["Na", "2a", 0, 0.3258, 0], ["Na", "2b", 0, 0.4765, 0.5], ["Li", "2a", 0, 0.6765, 0], ["Ni", "2b", 0, 0.142, 0.5], ["Te", "2b", 0, 0.8091, 0.5], ["O", "4c", 0.1988, 0.9649, 0.7053], ["O", "4c", 0.2259, 0.794, 0.283], ["O", "4c", 0.229, 0.6682, 0.7191]], "relaxed_in": "r²SCAN+U (U = 2.4 eV on Ni)", "starting_structure": "a calculated one from the Open Quantum Materials Database"}, "values": {"band_gap_eV": 4.05, "gap_type": "indirect", "least_direct_gap_eV": 4.1, "band_gap_with_spin_orbit_eV": 4.05, "sizes_of_the_largest_moments_within_atomic_spheres_μB": {"Ni": 1.72}}, "ground_state": {"method": "r²SCAN+U", "program": "dft", "energy_above_hull_meV_per_atom": 22, "band_gap_eV": 3.0, "band_gap_with_spin_orbit_eV": 3.01, "magnetic_order": "antiferromagnetic"}, "notes_on_the_results": {"notes": ["Spin–orbit coupling doesn't change the gap in r²SCAN+U on this structure, and so is taken not to change HSE06's."]}, "run_times": {"this_property": ["HSE06 single point with band energies (24 atoms, 24 k-points, bands at 4 k-points, spin-polarised): 1.9 min on 16 vCPUs (Intel Xeon)."]}}